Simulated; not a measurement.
{"formula": "Mn2Au3", "space_group": "C2/m", "property": "plasma frequency and Fermi velocity", "method": {"name": "r²SCAN", "program": "The DFT code and BoltzTraP2 26.3.1", "known_error": "In our tests on 28 metals, its plasma frequencies missed the measured ones by 13% in the median and were mostly too high, most of all in the magnets Fe and FeSn, at 1.7 and 2.6 times the measured."}, "notes": ["BoltzTraP2 interpolated the bands from 694 irreducible k-points. The sums over the Fermi surface are at 300 K, without spin–orbit coupling. The plasma frequency is Drude's, unscreened. All electrons are taken to have one mean free path λ, which isn't calculated. Correlations that make electrons heavier are left out.", "These are the figures of the magnetic order that is given, and can change much with that order.", "The remaining notes are on the crystal's structure and ground state.", "r²SCAN can give a metal moments that are too large, or that the real one lacks, and can choose the wrong order.", "r²SCAN's large moments on Mn made several metals' volumes over 5% too large in our tests."], "caution": "The crystal's structure or ground state is in some doubt; see the notes after the results.", "structure": {"cell": {"a": 9.04, "b": 3.937, "c": 6.364, "beta": 133.37}, "sites": [["Mn", "4i", 0.4061, 0, 0.2041], ["Au", "2a", 0, 0, 0], ["Au", "4i", 0.199, 0, 0.6126]], "relaxed_in": "r²SCAN", "starting_structure": "a calculated one from the Alexandria database"}, "values": {"plasma_frequency_eV": 4.83, "rms_fermi_velocity_1e5_m_per_s": 7.12, "resistivity_times_mean_free_path_1e-16_ohm_m2": 15.7, "lowest_plasma_frequency_eV": 4.7, "highest_plasma_frequency_eV": 5.02, "resistivity_times_mean_free_path_along_best_axis_1e-16_ohm_m2": 14.5, "resistivity_times_mean_free_path_along_worst_axis_1e-16_ohm_m2": 17.3}, "ground_state": {"method": "r²SCAN", "program": "dft", "energy_above_hull_meV_per_atom": 11, "magnetic_order": "antiferromagnetic"}, "notes_on_the_results": {"notes": ["The plasma frequency is 5.02 eV at 15° from a, 4.78 along b and 4.70 at 15° from the normal to the ab plane, with a root mean square of 4.83. On their own k-mesh, these sums have 0.29 states per eV and atom at the Fermi level.", "The resistivity times λ is 14.5 × 10⁻¹⁶ Ω m² at 20° from a, 15.5 along b and 17.3 at 20° from the normal to the ab plane, with a harmonic mean of 15.7.", "The remaining notes are on the crystal's structure and ground state.", "The crystal lies 11 meV per atom above another structure of this formula, one from Alexandria in space group I4/mmm."]}, "run_times": {"this_property": ["r²SCAN single point with band energies, 3 runs (5 atoms, 1,176 k-points, spin-polarised): from 20 s (bands at 320 k-points) to 44 s (bands at 694 k-points) on 16 vCPUs, summing to 90 s.", "BoltzTraP2, band interpolation and Boltzmann transport, 2 runs (5 atoms): 12 s (6 bands, 248 irreducible k-points) and 12 s (8 bands, 694 irreducible k-points) on 4 vCPUs (AMD EPYC).", "Together these used 26 vCPU-minutes."]}}